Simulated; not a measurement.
{"formula": "Nb5Se4", "space_group": "I4/m", "property": "dilute substitutional solute", "of": {"solute": "S"}, "method": {"name": "r²SCAN supercell, relaxed in a fixed cell and corrected for its strain", "program": "dft", "known_error": "In pure non-magnetic metals, plain r²SCAN missed 22 measured heats of solution by 0.13 eV on average and up to 0.5, 32 changes of volume by 0.6 Å³ and up to 3.8, with transition metals' the worst, and 18 bindings with a vacancy by 0.07 eV and up to 0.2, and all three heats at saturation were 0.3 to 0.7 eV too high; no compound was checked."}, "notes": ["One atom of S took the place of one of Se or Nb in a supercell of 54 atoms that repeats every 9.9 Å, and the atoms were relaxed in the fixed cell. Each of three unlike sites was calculated.", "An element's sites are numbered in the order in which the structure lists them."], "structure": {"cell": {"a": 9.942, "c": 3.45}, "sites": [["Nb", "2a", 0, 0, 0], ["Nb", "8h", 0.3048, 0.3737, 0], ["Se", "8h", 0.0589, 0.2809, 0]], "relaxed_in": "r²SCAN", "starting_structure": "a calculated one from the Materials Project"}, "values": {"replaces": "Se", "heat_of_solution_from_its_element_eV": -2.22, "chemical_potential_of_the_replaced_atom_for_that_heat_from_its_element_eV": -1.76, "heat_of_solution_at_saturation_eV": 0.11, "change_of_volume_Å3_per_solute_atom": -2.9}, "ground_state": {"method": "r²SCAN", "program": "dft", "energy_above_hull_meV_per_atom": 12, "magnetic_order": "none"}, "notes_on_the_results": {"notes": ["Its heat of solution on Se is −2.22 eV, counted from orthorhombic S₈ (space group Fddd), so dissolving it gives off heat. That is for the growth of the host that favours the solute most, with a chemical potential, counted from the element at 0 K, of −1.76 eV for Se, in equilibrium with solid Nb₂Se from the Materials Project and solid Nb₃Se₄ from the Materials Project. The heat would be 0.01 eV on Nb1 and 1.19 eV on Nb2, in the growth that favours each. At saturation the heat on Se is 0.11 eV, with chemical potentials, counted from the elements at 0 K, of −2.33 eV for S and −1.76 eV for Se, in equilibrium with solid Nb₃Se₄ from the Materials Project and solid Nb₃Se₃S (structure by analogy). That heat depends on how stable solid Nb₃Se₃S really is, for which only a predicted structure was used. The higher the heat at saturation, the less dissolves.", "With the S on Se, relaxing moves the nearest atoms: 6 Nb by 0.04 Å inwards on average. The S ends 0.15 Å off the site, and as nearest neighbours has 6 Nb at 2.53 to 2.73 Å. By the cell's stress and the host's bulk modulus, each atom of S would shrink the crystal by 2.9 Å³, or 16% of a mean atom's volume. This state has no moments, and no run started with one on the solute.", "On Nb1 the S would change the volume by +0.9 Å³, ends 1.00 Å off the site, and has 5 Nb at 2.46 to 2.56 Å. On Nb2 it would change the volume by +8.6 Å³, ends 1.22 Å off the site, and has 1 Se at 2.19 Å and 2 Nb at 2.46 Å.", "No site between the atoms was calculated. Each cell was relaxed again after the S had been pushed 0.3 Å off its place, so that no symmetry could hold it. That lowered the cell's energy by 0.91 eV for the lone S on Nb1, and the results above are for that form. A lower form may still have been missed. Zero-point motion and the entropy of vibrations are left out."]}, "run_times": {"this_property": ["Choice of a supercell: 3 s on 16 vCPUs (AMD EPYC).", "r²SCAN single point (9 atoms, 768 k-points): 27 s on 4 vCPUs (Intel Xeon).", "r²SCAN single point, 10 runs: from 7 s (9 atoms, 768 k-points) to 3.9 min (54 atoms, 128 k-points) on 16 vCPUs (AMD EPYC), summing to 15 min.", "r²SCAN relaxation in a fixed cell, 10 runs (54 atoms, 3×3×3 k-mesh): from 21 s (5 steps) to 2.5 min (16 steps) on 16 vCPUs (AMD EPYC), summing to 15 min.", "Together these used 8.3 vCPU-hours.", "Its runs, timed or not, include those on the perfect crystal, but not any shared ones behind its elements' energies and its competing phases."]}}